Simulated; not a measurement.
{"formula": "Ca5Mg", "space_group": "Cmmm", "property": "Bader charges", "method": {"name": "r²SCAN, with Bader's analysis of the density", "program": "our DFT code", "known_error": "In our tests on over 100 crystals, our DFT code's and VASP's mean charges of an element differed by 0.01 e in the median, and by about 0.3 e at most, in perchlorates, where our DFT code's match a calculation with all the electrons."}, "notes": ["Sites are numbered by element in the order of the structure's list, and are given only where an element's atoms differ by 0.05 e or more.", "A Bader charge is not an oxidation state: in a salt it's usually smaller, and in an alloy it also counts how the atoms share the space.", "Our own script averages the atoms' charges, and gives any maximum of the density on a bond between two like atoms of a non-metal or metalloid to those atoms.", "Electrons between the atoms, as in an electride, count as an atom's unless the density has a maximum there."], "caution": "The crystal's structure or ground state is in some doubt; see the notes after the results.", "structure": {"cell": {"a": 5.343, "b": 15.988, "c": 5.455}, "sites": [["Ca", "2a", 0, 0, 0], ["Ca", "4i", 0, 0.3378, 0], ["Ca", "4j", 0, 0.1581, 0.5], ["Mg", "2c", 0.5, 0, 0.5]], "relaxed_in": "r²SCAN", "starting_structure": "a calculated one from the Materials Project"}, "values": {"mean_charges_e": {"Ca": 0.46, "Mg": -2.29}, "charges_of_unlike_sites_e": {"Ca1": -1.07, "Ca2": 0.94, "Ca3": 0.73}, "mean_basin_volumes_Å3": {"Ca": 32.8, "Mg": 69.2}}, "ground_state": {"method": "r²SCAN", "program": "our DFT code", "energy_above_hull_meV_per_atom": 35, "magnetic_order": "none", "kind_of_order_is_decided_in_this_method": false}, "notes_on_the_results": {"notes": ["The remaining notes are on the crystal's structure and ground state.", "The crystal's relaxation moved far from the starting structure.", "The crystal's relaxation began in space group Amm2 with 6 atoms in the primitive cell, and ended within 0.03 Å of the higher symmetry of space group Cmmm.", "A rougher run with a net moment of 1 μB held in the primitive cell lay 7.9 meV per atom lower, so a state with moments probably lies lower."]}, "run_times": {"this_property": ["Our DFT code, r²SCAN single point with Bader charges (6 atoms, 400 k-points): 31 s on 4 vCPUs (Intel Xeon)."]}}